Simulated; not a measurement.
{"series": "Knocking Al, kicked with any ligands of its own, off bare Al(111), along the normal, after a modification (added H)", "what_changes": "the coverage, and with it the site", "about": "These values are gathered from the members' own records, and the series may have further members that aren't given here. A pair of members is compared in the methods that have both. The methods disagree on it if two put it in opposite orders, each by more than any stated margin, and it's otherwise too close to tell if one is within that margin. Signs are counted likewise. A percentage is null where the mean size is within the margin. Agreement between methods doesn't show that they're right.", "quantities": [{"quantity": "the least kick that takes it off, in eV", "methods_and_checks": ["Molecular dynamics in r²SCAN in VASP, on few k-points, with each threshold found to within 3%. Where surfaces are compared, each has one site, chosen for its few bonds to the host, and beside a foreign atom if any is. It needn't be the easiest site. A group's atoms all get the same velocity, and the threshold for a recoil of just one of them could be quite different. A sample was searched again in other functionals. Three thresholds in r²SCAN were checked against electron-beam damage. A threshold's largest part is the energy to free an atom, which was checked by 24 elements' cohesive energies, without zero-point or spin–orbit terms. In r²SCAN those are a mean of 0.36 eV (6%) off, and the differences between elements 0.51 eV (25%), of which 94% have the right sign. The three thresholds meet the marks that were set beforehand, but those differences miss theirs, of 20%, so a comparison between elemental solids is rough."], "members": [{"member": "none: Al from atom 59, with 9 bonds to Al", "r²SCAN": 4.41}, {"member": "1 in the cell, or 1.2 per nm²: AlH from atom 56, with 11 bonds to Al", "note": "Al leaves.", "r²SCAN": 4.51}, {"member": "3 in the cell, or 3.6 per nm²: AlH from atom 53, with 6 bonds to Al", "r²SCAN": 3.54}, {"member": "4 in the cell, or 4.8 per nm²: AlH from atom 51, with 5 bonds to Al and H", "note": "AlH₃ leaves.", "r²SCAN": 1.69}, {"member": "6 in the cell, or 7.3 per nm²: AlH from atom 49, with 5 bonds to Al and H", "note": "AlH₄ leaves. Its own record lists doubts.", "r²SCAN": 3.96}, {"member": "9 in the cell, or 10.9 per nm²: AlH from atom 63, with 6 bonds to Al and H", "note": "AlH₄ leaves. Its own record lists doubts.", "r²SCAN": 4.12}, {"member": "12 in the cell, or 14.5 per nm²: AlH from atom 58, with 3 bonds to H", "note": "AlH₄ leaves. Its own record lists doubts.", "r²SCAN": 4.04}, {"member": "18 in the cell, or 21.8 per nm²: Al from atom 36, with 6 bonds to H", "note": "AlH₃ leaves.", "r²SCAN": 6.73}, {"member": "24 in the cell, or 29.0 per nm²: Al from atom 38, with 7 bonds to Al and H", "note": "AlH₃ leaves.", "r²SCAN": 6.23}]}, {"quantity": "the frozen removal energy, in eV", "methods_and_checks": ["In VASP, on few k-points. The energy to take the kicked atoms far away with every atom frozen, theirs and the slab's, as single points on the r²SCAN structure. The slab and the free atoms are each neutral, and each the lowest that a few starting spins led to. The other methods start from r²SCAN's electronic states, and only rVV10 has long-range dispersion. Nothing relaxes, so it's more than a desorption energy. It can't be measured."], "members": [{"member": "none: Al from atom 59, with 9 bonds to Al", "r²SCAN": 4.2, "r²SCAN+rVV10": 4.36, "PBEsol": 4.41, "RPBE": 3.64}, {"member": "1 in the cell, or 1.2 per nm²: AlH from atom 56, with 11 bonds to Al", "r²SCAN": 3.54, "r²SCAN+rVV10": 3.73, "PBEsol": 3.73, "RPBE": 2.83}, {"member": "3 in the cell, or 3.6 per nm²: AlH from atom 53, with 6 bonds to Al", "r²SCAN": 3.17, "r²SCAN+rVV10": 3.34, "PBEsol": 3.35, "RPBE": 2.6}, {"member": "4 in the cell, or 4.8 per nm²: AlH from atom 51, with 5 bonds to Al and H", "r²SCAN": 3.84, "r²SCAN+rVV10": 3.97, "PBEsol": 3.78, "RPBE": 3.21}, {"member": "6 in the cell, or 7.3 per nm²: AlH from atom 49, with 5 bonds to Al and H", "note": "Its own record lists doubts.", "r²SCAN": 4.77, "r²SCAN+rVV10": 4.88, "PBEsol": 4.58, "RPBE": 4.09}, {"member": "9 in the cell, or 10.9 per nm²: AlH from atom 63, with 6 bonds to Al and H", "note": "Its own record lists doubts.", "r²SCAN": 4.69, "r²SCAN+rVV10": 4.81, "PBEsol": 4.52, "RPBE": 4.02}, {"member": "12 in the cell, or 14.5 per nm²: AlH from atom 58, with 3 bonds to H", "note": "Its own record lists doubts.", "r²SCAN": 4.91, "r²SCAN+rVV10": 5.03, "PBEsol": 4.69, "RPBE": 4.22}, {"member": "18 in the cell, or 21.8 per nm²: Al from atom 36, with 6 bonds to H", "r²SCAN": 7.58, "r²SCAN+rVV10": 7.71, "PBEsol": 7.35, "RPBE": 6.63}, {"member": "24 in the cell, or 29.0 per nm²: Al from atom 38, with 7 bonds to Al and H", "r²SCAN": 7.53, "r²SCAN+rVV10": 7.66, "PBEsol": 7.21, "RPBE": 6.53}], "agreement": {"margin": 0.1, "all methods": {"on_each_member's_sign": {"agree": 9, "disagree": 0}, "on_each_pair's_order": {"agree": 33, "disagree": 0, "too_close_to_tell": 3}}, "r²SCAN+rVV10 against r²SCAN": {"on_each_member's_sign": {"agree": 9, "disagree": 0}, "on_each_pair's_order": {"agree": 34, "disagree": 0, "too_close_to_tell": 2}, "mean_difference": 0.14, "mean_absolute_difference_as_percent_of_the_mean_size": 2.8, "mean_absolute_difference_in_changes_between_members_as_percent_of_their_mean_size": 1.7}, "PBEsol against r²SCAN": {"on_each_member's_sign": {"agree": 9, "disagree": 0}, "on_each_pair's_order": {"agree": 33, "disagree": 0, "too_close_to_tell": 3}, "mean_difference": -0.0678, "mean_absolute_difference_as_percent_of_the_mean_size": 4.0, "mean_absolute_difference_in_changes_between_members_as_percent_of_their_mean_size": 13.3}, "RPBE against r²SCAN": {"on_each_member's_sign": {"agree": 9, "disagree": 0}, "on_each_pair's_order": {"agree": 34, "disagree": 0, "too_close_to_tell": 2}, "mean_difference": -0.718, "mean_absolute_difference_as_percent_of_the_mean_size": 14.6, "mean_absolute_difference_in_changes_between_members_as_percent_of_their_mean_size": 9.5}}}]}